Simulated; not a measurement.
{"formula": "BaMgSiO4", "space_group": "P6_3", "property": "Seebeck coefficient against doping and temperature", "of": {"carriers": "holes"}, "method": {"name": "Boltzmann equation at a constant relaxation time, on r²SCAN's bands with spin–orbit coupling", "program": "The DFT code and BoltzTraP2 26.3.1", "known_error": "In our only tests with gaps over 1 eV in r²SCAN, on three oxides and TiCoSb, whose gaps reach 2.2 eV, it fell short of all 14 measured coefficients, typically by a third. Our checks add no k-points between the lines that a note describes, so a value can occasionally be off by several times what they show, above all where many bands cross near an edge, as in a supercell."}, "notes": ["Each mass is that of one parabolic band with as many holes and the same conductivity or Seebeck coefficient.", "The values without an axis are for grains of all orientations side by side.", "While one sign of carrier conducts, the coefficient depends on how the relaxation time changes with energy, and not on its length. The second set of values has scattering in proportion to the density of states, which in doped crystals missed measurements by more, nearly always falling short, and sometimes had the wrong sign.", "The highest power factor is sought among the dopings of 10¹⁷ to 10²¹ per cm³ that give the coefficient the carriers' own sign, and leave the Fermi level within 0.5 eV of the gap.", "Doping only moves the Fermi level in the static crystal's bands, which is crude at 10²¹ per cm³. Phonon drag and polarons are left out, and whether the crystal can be so doped or so heated isn't calculated.", "The remaining notes are on the crystal's structure and ground state.", "The gap in r²SCAN is typically 20 to 30% too narrow, by our tests."], "caution": "Some of these results are doubtful; see the notes after them.", "structure": {"cell": {"a": 9.128, "c": 8.757}, "sites": [["Ba", "2a", 0, 0, 0], ["Ba", "2b", "1/3", "2/3", 0.0172], ["Ba", "2b", "1/3", "2/3", 0.5247], ["Mg", "6c", 0.0124, 0.3317, 0.2132], ["Si", "6c", 0.0116, 0.3398, 0.8179], ["O", "6c", 0.0619, 0.3498, 0.9982], ["O", "6c", 0.0908, 0.236, 0.7326], ["O", "6c", 0.0939, 0.5343, 0.7568], ["O", "6c", 0.194, 0.7632, 0.3005]], "relaxed_in": "r²SCAN", "starting_structure": "a calculated one from the Materials Project"}, "values": {"net_doping_per_cm3": [1e+18, 1e+19, 1e+20, 1e+21], "seebeck_coefficient_microvolt_per_K": {"300 K": [782, 583, 385, 187], "600 K": [846, 648, 450, 253], "900 K": [885, 687, 488, 291]}, "seebeck_coefficient_with_scattering_by_density_of_states_microvolt_per_K": {"300 K": [757, 558, 360, 163], "600 K": [838, 640, 441, 246], "900 K": [888, 690, 491, 295]}, "seebeck_coefficient_by_axis_microvolt_per_K": {"a": {"300 K": [836, 637, 438, 232], "600 K": [876, 678, 479, 280], "900 K": [917, 718, 520, 322]}, "c": {"300 K": [772, 573, 375, null], "600 K": [null, null, null, null], "900 K": [null, null, null, null]}}, "conductivity_over_relaxation_time_1e18_per_ohm_m_s": {"300 K": [0.0017, 0.017, 0.17, null], "600 K": [null, null, null, null], "900 K": [null, null, null, null]}, "conductivity_over_relaxation_time_by_axis_1e18_per_ohm_m_s": {"a": {"300 K": [0.00039, 0.0039, 0.039, 0.4], "600 K": [0.00032, 0.0032, 0.032, 0.31], "900 K": [0.00028, 0.0028, 0.028, 0.28]}, "c": {"300 K": [0.0043, 0.043, 0.42, null], "600 K": [null, null, null, null], "900 K": [null, null, null, null]}}, "fermi_level_below_the_valence_band_top_eV": {"300 K": [-0.19, -0.14, -0.08, -0.01], "600 K": [-0.43, -0.31, -0.19, -0.07], "900 K": [-0.68, -0.51, -0.33, -0.14]}, "conductivity_mass_in_electron_masses": {"300 K": [17, 17, 17, null], "600 K": [null, null, null, null], "900 K": [null, null, null, null]}, "seebeck_mass_in_electron_masses": {"300 K": [9.3, 9.3, 9.2, 8.6], "600 K": [7.7, 7.7, 7.7, 7.5], "900 K": [6.9, 6.9, 6.9, 6.8]}, "highest_power_factor_over_relaxation_time_1e10_W_per_m_K2_s": {"300 K": null, "600 K": null, "900 K": null}, "doping_at_that_power_factor_per_cm3": {"300 K": null, "600 K": null, "900 K": null}, "seebeck_coefficient_at_that_power_factor_microvolt_per_K": {"300 K": null, "600 K": null, "900 K": null}, "gap_of_these_bands_eV": 4.85}, "ground_state": {"method": "r²SCAN", "program": "dft", "energy_above_hull_meV_per_atom": 22, "magnetic_order": "none"}, "notes_on_the_results": {"notes": ["The holes are so heavy that they may hop rather than move in bands, which the calculation assumes.", "The bands have a gap of 4.85 eV, against a gap of 4.85 eV without spin–orbit coupling.", "Within 0.3 eV of their top, the valence bands have maxima at M (one valley), at K (one valley, 0.02 eV lower), at A (one valley, in one spin–orbit branch, 0.03 eV lower), at K (2 valleys, 0.04 eV lower) and further off at other points. Valleys with a barrier of under 15 meV between them count as one. Where the coupling parts the spins, a valley that is named for a point may lie beside it. Where two bands cross, the interpolation can make the crossing look like a valley.", "The sums count the calculated bands' states within 1.2 eV of the band edges, with BoltzTraP2's limit on the Fermi function's argument (fd._FD_XMAX) set to 60. For the second set, our script finds the mean squared velocity at each energy in bins of 0.005 meV, on up to eight randomly shifted k-meshes.", "BoltzTraP2 interpolated the bands from 55 k-points that symmetry leaves distinct, and misses further points near the edges by about 2 meV. The crystal's lattice planes lie up to 8.8 Å apart, so each k-point near a band edge was put on a line of 20 across the zone, at right angles to those planes. As a check, the sums were repeated with lines of half as many, and with a Fourier series that is smoother from one line to the next, each time with other random shifts. That changes the given tables of Seebeck coefficients and conductivities by 5% or less, with a coefficient's size taken as at least 86 μV/K and at most 500. Any that it changes by over 5%, or doesn't give, is null, as is an axis's coefficient wherever its conductivity is. So is any mass or power factor that rests on one, or itself changes by over 10%, or whose best doping isn't settled."]}, "run_times": {"this_property": ["r²SCAN+SOC single point with band energies, 2 runs (42 atoms, 3×3×3 k-mesh): 57 s (bands at 12 k-points) and 1.9 min (bands at 38 k-points) on 16 vCPUs (AMD EPYC).", "r²SCAN+SOC single point with band energies (42 atoms, 3×3×3 k-mesh, bands at 43 k-points): 92 s on 16 vCPUs (Intel Xeon).", "BoltzTraP2, band interpolation and Boltzmann transport, 3 runs (42 atoms, 56 bands): from 48 s (30 irreducible k-points) to 61 s (55 irreducible k-points) on 4 vCPUs (Intel Xeon), summing to 2.7 min.", "BoltzTraP2, band interpolation and search for valleys (42 atoms, 56 bands, 18 irreducible k-points): 3 s on 4 vCPUs (Intel Xeon).", "Together these used 81 vCPU-minutes."]}}